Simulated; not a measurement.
{"formula": "BaC2", "space_group": "I4/mmm", "property": "Seebeck coefficient against doping and temperature", "of": {"carriers": "electrons"}, "method": {"name": "Boltzmann equation at a constant relaxation time, on HSE06's bands with spin–orbit coupling, as our own script fitted them to its levels and r²SCAN's", "program": "The DFT code and BoltzTraP2 26.3.1", "known_error": "In our only tests with gaps over 1 eV in r²SCAN, on three oxides and TiCoSb, whose gaps reach 2.2 eV, it fell short of all 14 measured coefficients, typically by a third."}, "notes": ["BoltzTraP2 interpolated the bands from 516 k-points that symmetry leaves distinct, and misses further points near the edges by about 1 meV.", "Each mass is that of one parabolic band with as many electrons and the same conductivity or Seebeck coefficient.", "The values without an axis are for grains of all orientations side by side.", "While one sign of carrier conducts, the coefficient depends on how the relaxation time changes with energy, and not on its length. The second set of values has scattering in proportion to the density of states, which in doped crystals missed measurements by more, nearly always falling short, and sometimes had the wrong sign.", "The highest power factor is sought among the dopings of 10¹⁷ to 10²¹ per cm³ that give the coefficient the carriers' own sign, and leave the Fermi level within 0.5 eV of the gap.", "Doping only moves the Fermi level in the static crystal's bands, which is crude at 10²¹ per cm³. Phonon drag and polarons are left out, and whether the crystal can be so doped or so heated isn't calculated.", "The remaining notes are on the crystal's structure and ground state.", "A real form can lie above another if it is made at high pressure or temperature. DFT can also misrank two forms, as r²SCAN puts rutile above anatase, and hcp Co above bcc.", "The gap in r²SCAN is typically 20 to 30% too narrow, by our tests."], "structure": {"cell": {"a": 4.378, "c": 7.243}, "sites": [["Ba", "2a", 0, 0, 0], ["C", "4e", 0, 0, 0.4134]], "relaxed_in": "r²SCAN", "starting_structure": "a calculated one from the Materials Project"}, "values": {"net_doping_per_cm3": [1e+18, 1e+19, 1e+20, 1e+21], "seebeck_coefficient_microvolt_per_K": {"300 K": [-481, -285, -113, -28], "600 K": [-570, -373, -185, -55], "900 K": [-623, -425, -233, -80]}, "seebeck_coefficient_with_scattering_by_density_of_states_microvolt_per_K": {"300 K": [-433, -241, -83, -17], "600 K": [-524, -328, -146, -35], "900 K": [-577, -379, -190, -53]}, "seebeck_coefficient_by_axis_microvolt_per_K": {"a": {"300 K": [-481, -286, -114, -28], "600 K": [-570, -373, -186, -55], "900 K": [-623, -426, -233, -80]}, "c": {"300 K": [-480, -285, -113, -28], "600 K": [-569, -372, -184, -55], "900 K": [-622, -425, -232, -79]}}, "conductivity_over_relaxation_time_1e18_per_ohm_m_s": {"300 K": [0.056, 0.56, 5.6, 53], "600 K": [0.056, 0.56, 5.5, 53], "900 K": [0.055, 0.55, 5.5, 53]}, "conductivity_over_relaxation_time_by_axis_1e18_per_ohm_m_s": {"a": {"300 K": [0.048, 0.48, 4.8, 46], "600 K": [0.048, 0.48, 4.7, 46], "900 K": [0.047, 0.47, 4.7, 46]}, "c": {"300 K": [0.073, 0.73, 7.2, 68], "600 K": [0.072, 0.72, 7.1, 68], "900 K": [0.071, 0.71, 7.0, 68]}}, "fermi_level_above_the_conduction_band_bottom_eV": {"300 K": [-0.08, -0.02, 0.08, 0.39], "600 K": [-0.21, -0.09, 0.05, 0.38], "900 K": [-0.37, -0.19, 0.01, 0.38]}, "conductivity_mass_in_electron_masses": {"300 K": [0.5, 0.5, 0.5, 0.53], "600 K": [0.51, 0.51, 0.51, 0.53], "900 K": [0.51, 0.51, 0.51, 0.53]}, "seebeck_mass_in_electron_masses": {"300 K": [0.91, 0.91, 0.9, 0.93], "600 K": [0.91, 0.91, 0.91, 0.93], "900 K": [0.91, 0.91, 0.91, 0.92]}, "highest_power_factor_over_relaxation_time_1e10_W_per_m_K2_s": {"300 K": 7.3, "600 K": 20, "900 K": 37}, "doping_at_that_power_factor_per_cm3": {"300 K": 8e+19, "600 K": 2e+20, "900 K": 4e+20}, "seebeck_coefficient_at_that_power_factor_microvolt_per_K": {"300 K": -130, "600 K": -131, "900 K": -132}, "gap_of_these_bands_eV": 2.87}, "ground_state": {"method": "r²SCAN", "program": "dft", "energy_above_hull_meV_per_atom": 51, "magnetic_order": "none"}, "notes_on_the_results": {"notes": ["The bands are r²SCAN's, corrected by a fit to HSE06's own levels at 60 k-points. Near the edges the fit misses a point that is left out of it by about 4 meV, on average.", "The bands have a gap of 2.87 eV, against a gap of 1.94 eV in r²SCAN with spin–orbit coupling.", "Within 0.3 eV of their bottom, the conduction bands have minima at the zone-boundary point k = (0.5, 0.5, 0) (2 valleys). Here k is in the reciprocal axes of the conventional cell. Valleys with a barrier of under 15 meV between them count as one.", "The remaining notes are on the crystal's structure and ground state.", "Another structure of this formula, one from the Materials Project in space group C2/c, lies 6 meV per atom below the crystal."]}, "run_times": {"this_property": ["r²SCAN+SOC single point with band energies, 4 runs (3 atoms, 128 k-points): from 4 s (bands at 4 k-points) to 10 s (bands at 66 k-points) on 4 vCPUs, summing to 27 s.", "r²SCAN+SOC single point with band energies, 2 runs (3 atoms, 128 k-points): 8 s (bands at 262 k-points) and 14 s (bands at 239 k-points) on 16 vCPUs (Intel Xeon).", "Gaussian-process model of a hybrid's correction to the bands, 3 runs: 2 s each on 4 vCPUs (AMD EPYC), summing to 6 s.", "HSE06+SOC single point with band energies, 2 runs (3 atoms, 75 k-points, light settings): 15 s (bands at 20 k-points) and 25 s (bands at 28 k-points) on 16 vCPUs (Intel Xeon).", "BoltzTraP2, band interpolation and Boltzmann transport (3 atoms, 4 bands, 516 irreducible k-points): 8 s on 4 vCPUs (AMD EPYC).", "BoltzTraP2, band interpolation and search for valleys (3 atoms, 4 bands, 516 irreducible k-points): 5 s on 4 vCPUs (AMD EPYC).", "Together these used 20 vCPU-minutes."]}}